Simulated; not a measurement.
{"formula": "PbReO4Cl", "space_group": "Pmn2_1", "property": "relaxed structure and formation energy", "method": {"name": "r²SCAN", "program": "dft", "known_error": "On oxides and halides in our tests, it missed measured formation enthalpies by 0.07 eV per atom and volumes by 1% on average. Its competing phases and elements may have used one too. Put on one zero, their energies agreed within 0.13 meV per atom in nine of ten, but about one magnetic run in fifty ended in another state."}, "notes": ["A learned potential took the relaxation's first steps, and DFT finished it. No distortion of lower symmetry was looked for, except any that an order of spins or orbitals brings, so the crystal may be unstable against one.", "The values with spin–orbit coupling rest on a further run, with no atom moved. All the others leave it out. In our tests on four compounds of Pb, formation energies lay 0.12 eV per atom below measured enthalpies on average without the coupling, and 0.03 below with it.", "The hull is built from a list of measured and predicted phases of these elements, in the same method. Most of those were relaxed by a learned potential and then loosely by DFT, which in a few left the potential's cell as it was.", "In our tests the cohesive energies of 22 transition metals missed by 0.4 eV per atom on average, and a compound carries its elements' errors in proportion.", "Without spin–orbit coupling, which lowers free atoms of Tl, Pb, Bi and Po, the cohesive energy is too high.", "A label such as O1 counts that element's sites, in the structure's order.", "The formation energy is relative to fcc Pb, hcp Re, O₂ molecules and Cl₂ molecules.", "Our list of phases has no other structure of this formula, so none was compared.", "The gap in r²SCAN is typically 20 to 30% too narrow, by our tests.", "With spin–orbit coupling a gap in r²SCAN is usually too narrow, so it needn't be nearer the real one than the gap without."], "values": {"formation_energy_eV_per_atom": -1.678, "energy_above_hull_meV_per_atom": 0, "cohesive_energy_eV_per_atom": 4.97, "band_gap_eV": 3.78, "gap_is_direct": false, "least_direct_gap_eV": 3.91, "density_g_per_cm3": 6.71, "volume_Å3_per_atom": 17.42, "magnetic_order": "none", "formation_energy_with_spin_orbit_eV_per_atom": -1.617, "band_gap_with_spin_orbit_eV": 3.48, "least_direct_gap_with_spin_orbit_eV": 3.58, "dimensions_of_bonding": 3, "is_polar": true, "nearest_neighbours_Å": {"Re–O": 1.71, "Pb–O": 2.49, "Pb–Cl": 2.82}, "neighbours": {"Pb": "3 O (2 at 2.49 and 1 at 2.67 Å) and 4 Cl (1 at 2.82, 2 at 3.17 and 1 at 3.26 Å) [2 more O at 3.22 Å]", "Re": "4 O (1 at 1.71, 1 at 1.73 and 2 at 1.74 Å) [ReO₄ tetrahedron]", "O1": "1 Re at 1.73 Å and 1 Pb at 2.67 Å (Re–O–Pb 152°)", "O2": "1 Re at 1.71 Å", "O3": "1 Re at 1.74 Å and 1 Pb at 2.49 Å (Re–O–Pb 150°)", "Cl": "4 Pb (1 at 2.82, 2 at 3.17 and 1 at 3.26 Å)"}, "lowest_mixture_of_other_formulas": [{"formula": "PbRe2O8", "space_group": "P31m", "share_of_atoms": 0.786, "formation_energy_eV_per_atom": -1.746, "structure_is_from": "the Materials Project"}, {"formula": "PbCl2", "space_group": "Pnma", "share_of_atoms": 0.214, "formation_energy_eV_per_atom": -1.399, "structure_is_from": "the Materials Project"}], "energy_above_that_mixture_meV_per_atom": -7}, "measured": ["Measured at 173 K: a = 5.680 Å, b = 9.439 Å and c = 4.466 Å (Charkin et al., Acta Crystallographica E, 2006; COD 2208194). The relaxed volume is 1.9% larger. In the measured cell, the relaxed fractional coordinates put every atom within 0.10 Å of its measured place.", "Measured: volume 17.10 Å³/atom (173 K, diffraction)."], "structure": {"cell": {"a": 5.718, "b": 9.446, "c": 4.516}, "sites": [["Pb", "2a", 0, 0.1774, 0], ["Re", "2a", 0, 0.6301, 0.0079], ["O", "2a", 0, 0.4559, 0.8926], ["O", "2a", 0, 0.6291, 0.3868], ["O", "4b", 0.2483, 0.2807, 0.3981], ["Cl", "2a", 0, 0.9632, 0.4337]], "relaxed_in": "r²SCAN", "before_relaxation": {"source": "a measured one from the Crystallography Open Database", "space_group": "Pmn2_1", "cell": {"a": 5.68, "b": 9.439, "c": 4.466}, "sites": [["Pb", "2a", 0, 0.1773, 0], ["Re", "2a", 0, 0.6318, 0.0326], ["O", "2a", 0, 0.4567, 0.9274], ["O", "2a", 0, 0.633, 0.4064], ["O", "4b", 0.2474, 0.2775, 0.4234], ["Cl", "2a", 0, 0.9641, 0.4469]]}}, "notes_on_the_results": {"notes": ["Through its 3 O and 4 Cl, Pb shares edges with 4 Pb, and corners with 4 Pb and 3 Re. Through its 4 O, Re shares corners with 3 Pb.", "The relaxed crystal is itself among the listed phases, one from the Materials Project, and the Materials Project or the COD lists a sample in its space group.", "No moments survive from a start with parallel spins.", "The band gap is indirect, from Γ to a point near k = (0.37, 0, 0.5). The least direct gap lies at a point near k = (0.2, 0, 0). Here k is in the reciprocal axes of the conventional cell."]}, "run_times": {"relaxation_and_ground_state": ["r²SCAN single point, 2 runs (14 atoms): 10 s (36 k-points) and 17 s (40 k-points, spin-polarised) on 4 vCPUs (AMD EPYC).", "r²SCAN relaxation (14 atoms, 40 k-points, 8 steps): 35 s on 4 vCPUs (AMD EPYC).", "r²SCAN relaxation (14 atoms, 150 k-points, 2 steps): 9 s on 16 vCPUs (AMD EPYC).", "r²SCAN single point with band energies (14 atoms, 40 k-points, bands at 79 k-points): 12 s on 16 vCPUs (AMD EPYC).", "r²SCAN single point with band energies, 3 runs (14 atoms, 40 k-points): from 15 s (bands at 22 k-points) to 17 s (bands at 36 k-points) on 4 vCPUs (AMD EPYC), summing to 48 s.", "r²SCAN+SOC single point with band energies, 2 runs (14 atoms, 36 k-points): 14 s (bands at 16 k-points) and 16 s (with a search for the band edges over many further k-points) on 16 vCPUs (AMD EPYC).", "Together these used 21 vCPU-minutes."]}}